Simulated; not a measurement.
{"formula": "BaBS3", "space_group": "P1", "property": "surface energy and band edges", "of": {"face": "(1 0 0)", "terminations": ["half a plane of S, with S at 0.75 Å and BaS at 1.53 Å beneath it as cut", "half a plane of S, with S at 0.19 Å and B at 0.38 Å beneath it as cut"]}, "method": {"name": "r²SCAN+rVV10 on a slab", "program": "dft"}, "notes": ["The cut leaves half of one plane on each side, and a face that ends in a whole plane can have very different values.", "The cut breaks 12.0 Ba–S (3.11 to 3.64 Å) and 0.9 B–S (1.81 Å) bonds per nm², for the two new faces together.", "The slab's two sides differ, so its energy and stress are their means, and any pair of numbers is in the order of the terminations.", "The slab is bare and stoichiometric. A learned potential (PET-OMat) chose its cut.", "The remaining notes are on the crystal's structure and ground state.", "The gap in r²SCAN+rVV10 is typically 20 to 30% too narrow, by our tests."], "caution": "Some of these results are doubtful; see the notes after them.", "values": {"mean_surface_energy_J_per_m2": null, "ionisation_energy_eV": null, "electron_affinity_eV": null}, "structure": {"cell": {"a": 4.38, "b": 6.617, "c": 9.372, "alpha": 70.56, "beta": 78.41, "gamma": 89.7}, "sites": [["Ba", "1a", 0, 0, 0], ["Ba", "1a", 0.2081, 0.6814, 0.5655], ["B", "1a", 0.2783, 0.3272, 0.232], ["B", "1a", 0.5497, 0.592, 0.8777], ["S", "1a", 0.3848, 0.5874, 0.0752], ["S", "1a", 0.42, 0.0743, 0.2376], ["S", "1a", 0.5927, 0.3672, 0.8095], ["S", "1a", 0.638, 0.8687, 0.751], ["S", "1a", 0.8134, 0.6377, 0.3421], ["S", "1a", 0.9913, 0.3358, 0.3994]], "relaxed_in": "r²SCAN+rVV10", "starting_structure": "a calculated one from the Alexandria database", "slab": {"atoms": 100, "thickness_A": 21.4, "surface_cell": {"a": 9.37, "b": 13.23, "gamma": 109.4}}}, "ground_state": {"method": "r²SCAN+rVV10", "program": "dft", "energy_above_hull_meV_per_atom": 55, "magnetic_order": "none"}, "notes_on_the_results": {"notes": ["As cut, the slab has an electric field inside, from a polar cut or from charge that passes between its sides, and it wasn't relaxed. Another termination of this face needn't have one. Such a field tilts a slab's levels, and makes its energy depend on its thickness. So its figures are unreliable, and none is given as a value."], "on_the_method": {"known_error": "None applies, since it gives no value."}}, "run_times": {"this_property": ["The learned potential PET-OMat, first guess at the structure, which DFT may not use (10 atoms): 10 s on 4 vCPUs (Intel Xeon).", "The learned potential PET-OMat, screening and relaxations of candidate slabs, 6 runs (at most 128 atoms): from 63 s (1 face) to 7.0 min (15 faces) on 16 vCPUs, summing to 14 min.", "r²SCAN+rVV10 single point, 25 runs: from 11 s (20 atoms, 48 k-points) to 11 min (120 atoms, 24 k-points, cell with vacuum) on 16 vCPUs, summing to 52 min.", "r²SCAN+rVV10 single point, 5 runs (10 atoms): from 7 s to 18 s (both of those: 72 k-points) on 4 vCPUs, summing to 67 s.", "r²SCAN+rVV10 single point with band energies (10 atoms, 36 k-points, bands at 1 k-point): 12 s on 4 vCPUs (Intel Xeon).", "HSE06 single point with band energies (10 atoms, 36 k-points, bands at 3 k-points): 27 s on 16 vCPUs (Intel Xeon).", "Together these used 18 vCPU-hours.", "These runs were for 9 cuts of its faces together."]}}